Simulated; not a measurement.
{"formula": "MgO", "space_group": "Fm-3m", "property": "Seebeck coefficient against doping and temperature", "of": {"carriers": "holes"}, "method": {"name": "Boltzmann equation at a constant relaxation time, on r²SCAN's bands with spin–orbit coupling", "program": "The DFT code and BoltzTraP2 26.3.1", "known_error": "In our only tests with gaps over 1 eV in r²SCAN, on three oxides and TiCoSb, whose gaps reach 2.2 eV, it fell short of all 14 measured coefficients, typically by a third."}, "notes": ["BoltzTraP2 interpolated the bands from 113 k-points that symmetry leaves distinct, and misses further points near the edges by about 1 meV.", "Each mass is that of one parabolic band with as many holes and the same conductivity or Seebeck coefficient.", "While one sign of carrier conducts, the coefficient depends on how the relaxation time changes with energy, and not on its length. The second set of values has scattering in proportion to the density of states, which in doped crystals missed measurements by more, nearly always falling short, and sometimes had the wrong sign.", "Doping only moves the Fermi level in the static crystal's bands, which is crude at 10²¹ per cm³. Phonon drag and polarons are left out, and whether the crystal can be so doped or so heated isn't calculated.", "The remaining notes are on the crystal's structure and ground state.", "The gap in r²SCAN is typically 20 to 30% too narrow, by our tests."], "caution": "Some of these results are doubtful; see the notes after them.", "structure": {"cell": {"a": 4.204}, "sites": [["Mg", "4a", 0, 0, 0], ["O", "4b", 0.5, 0.5, 0.5]], "relaxed_in": "r²SCAN", "starting_structure": "a measured one from the Crystallography Open Database"}, "values": {"net_doping_per_cm3": [1e+18, 1e+19, 1e+20, 1e+21], "seebeck_coefficient_microvolt_per_K": {"300 K": [698, 500, 306, 135], "600 K": [797, 599, 402, 213], "900 K": [854, 656, 458, 264]}, "seebeck_coefficient_with_scattering_by_density_of_states_microvolt_per_K": {"300 K": [620, 423, 236, 95], "600 K": [734, 536, 341, 162], "900 K": [793, 595, 398, 209]}, "conductivity_over_relaxation_time_1e18_per_ohm_m_s": {"300 K": [0.011, 0.11, 1.1, 12], "600 K": [0.011, 0.11, 1.1, 12], "900 K": [0.011, 0.11, 1.1, 11]}, "fermi_level_below_the_valence_band_top_eV": {"300 K": [-0.14, -0.08, -0.01, 0.07], "600 K": [-0.34, -0.22, -0.1, 0.04], "900 K": [-0.56, -0.38, -0.2, -0.01]}, "conductivity_mass_in_electron_masses": {"300 K": [2.5, 2.5, 2.5, 2.4], "600 K": [2.5, 2.5, 2.5, 2.4], "900 K": [2.5, 2.5, 2.5, 2.5]}, "seebeck_mass_in_electron_masses": {"300 K": [4.9, 4.9, 5.0, 5.3], "600 K": [5.3, 5.3, 5.3, 5.4], "900 K": [5.4, 5.4, 5.4, 5.5]}, "highest_power_factor_over_relaxation_time_1e10_W_per_m_K2_s": {"300 K": 21, "600 K": 52, "900 K": 80}, "doping_at_that_power_factor_per_cm3": {"300 K": 1e+21, "600 K": 1e+21, "900 K": 1e+21}, "seebeck_coefficient_at_that_power_factor_microvolt_per_K": {"300 K": 135, "600 K": 213, "900 K": 264}, "gap_of_these_bands_eV": 5.67}, "ground_state": {"method": "r²SCAN", "program": "dft", "energy_above_hull_meV_per_atom": 0, "magnetic_order": "none"}, "notes_on_the_results": {"notes": ["The bands have a gap of 5.67 eV, against a gap of 5.68 eV without spin–orbit coupling.", "Within 0.3 eV of their top, the valence bands have maxima at Γ (one valley, shared by 2 bands) and at Γ (one valley, 0.04 eV lower).", "The highest power factor is sought among the dopings of 10¹⁷ to 10²¹ per cm³ that give the coefficient the carriers' own sign, and leave the Fermi level within 0.5 eV of the gap. At 300, 600 and 900 K it is still rising at one of those limits.", "The remaining notes are on the crystal's structure and ground state.", "Learned potentials relaxed some other structures of this formula and put them higher, and DFT didn't calculate them, so one may still be lower."]}, "run_times": {"this_property": ["r²SCAN+SOC single point with band energies, 3 runs (2 atoms, 8×8×8 k-mesh): from 3 s (bands at 11 k-points) to 4 s (bands at 49 k-points) on 4 vCPUs (AMD EPYC), summing to 11 s.", "BoltzTraP2, band interpolation and Boltzmann transport (2 atoms, 4 bands, 113 irreducible k-points): 9 s on 4 vCPUs (AMD EPYC).", "BoltzTraP2, band interpolation and search for valleys (2 atoms, 4 bands, 113 irreducible k-points): 6 s on 4 vCPUs (AMD EPYC).", "Together these used 1.7 vCPU-minutes."]}}